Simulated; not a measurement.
{"formula": "Nb6RhPd", "space_group": "Pm-3", "property": "optical response and colour of a metal", "method": {"name": "r²SCAN", "program": "dft", "known_error": "In our tests on 21 metals, its reflectance near 633 nm missed the measured one by 4 percentage points in the median, but by 19 to 28 in copper, TiN and AuAl₂, and in an earlier test by 38 in VN."}, "notes": ["The spectrum is that of independent particles, without local fields or spin–orbit coupling. The free electrons' damping isn't calculated, but taken as 0.1 eV. The transitions between bands are smeared by 0.1 eV, and their lifetimes, which would smooth peaks and dips, are left out.", "A reflectance is a flat surface's at normal incidence, and the colour is that of its mirror reflection in daylight. They and ε are means over polarisations. The film is free-standing and has that mean ε, and the sunlight is AM1.5G. The sphere is far smaller than the wavelength, and a value for a range is a mean over photon energy. The dip is the lowest clear local minimum from 390 to 750 nm, and its place is only rough.", "The lowest plasmon is taken as the first energy at which ε₁ rises through zero with an ε₂ under 2, or under 5 if that zero is sharp. The strongest peak of energy loss can lie far higher. Over 8 eV ε₁ often grazes zero, so the plasmon can be many eV wide, and another zero could have counted. Its energy hasn't been tested against measurement."], "structure": {"cell": {"a": 5.16}, "sites": [["Nb", "6f", 0.2482, 0, 0.5], ["Rh", "1a", 0, 0, 0], ["Pd", "1b", 0.5, 0.5, 0.5]], "relaxed_in": "r²SCAN", "starting_structure": "a calculated one from the Materials Project"}, "values": {"unscreened_plasma_energy_of_free_electrons_eV": 2.9, "lowest_plasmon_eV": 10.27, "interband_onset_eV": null, "reflectance_percent": {"450 nm": 66, "550 nm": 67, "633 nm": 66, "650 nm": 67}, "permittivity_at_633_nm": {"ε1": -7.0, "ε2": 36}, "dip_in_reflectance": {"wavelength_nm": 600, "reflectance_percent": 65}, "interband_ε2": {"0.5 eV": 130, "0.75 eV": 83, "1 eV": 69, "1.25 eV": 58, "1.5 eV": 52, "2 eV": 36, "3 eV": 15, "5 eV": 13}, "plasmonic_quality_−ε1/ε2_at_633_nm": 0.19, "colour_CIELAB": {"L*": 86, "a*": -2, "b*": 0, "C*": 2}, "sunlight_absorbed_by_an_opaque_piece_percent": 31, "daylight_through_a_10_nm_film_percent": 11, "absorption_of_a_small_sphere_in_water_um2_per_um3": {"400 to 700 nm": 9.6, "700 to 1350 nm": 2.7}, "mean_interband_ε2_from_800_to_2500_nm": 73}, "ground_state": {"method": "r²SCAN", "program": "dft", "energy_above_hull_meV_per_atom": 14, "magnetic_order": "none"}, "notes_on_the_results": {"notes": ["The mean ε₁ first rises through zero at 0.32 eV, but with an ε₂ of 202 that is too damped to count as a plasmon. The lowest zero that is sharp, or has little loss, is the plasmon at 10.27 eV.", "The mean ε₂ of the transitions between bands is already over 1 at 0.3 eV, the lowest energy that is looked at, so no onset is given. A clear window, in which it stays under 1 just above the plasmon, is looked for only where the plasmon lies under 5 eV.", "The absorption of a small sphere of it in water has no strong, clear peak between 0.5 and 5 eV, but rises to 42 μm² per μm³ by 5 eV. The sphere's plasmon needs ε₁ near −3.5 and a small ε₂."]}, "run_times": {"this_property": ["r²SCAN single point with independent-particle optics (8 atoms, 432 k-points, 140 bands, k·p interpolation between the k-points): 66 s on 4 vCPUs (AMD EPYC)."]}}